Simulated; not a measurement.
{"property": "XPS core-level shifts at a defect", "host": "wurtzite GaN", "formula": "GaN", "space_group": "P6_3mc", "defect": "Ca on a site of Ga next to an interstitial Be", "symbol": "Ca_Ga–Be_i(+1)", "charge": 1, "series": ["Core-level shifts of Ca in wurtzite GaN", "Core-level shifts of Be in wurtzite GaN", "Core-level shifts of the host's atoms around a guest on a site of Ga next to an interstitial Be in wurtzite GaN"], "method": "Every value is calculated by DFT, and not measured, in the plane-wave PAW program VASP 6.6.1. The cell has 156 sites, on a lattice from r²SCAN in our DFT code, with one mean-value k-point, a cutoff of 410 eV, a finer grid for the density than usual and the PAW files Be_GW, Ca_sv, Ga_d_GW and N. The start is the lowest state of this charge in an earlier search of many sites, shapes and spins, in r²SCAN and HSE06. Its relaxation is in the meta-GGA r²SCAN, as a closed shell. That state's bonds, charges and core levels are used to choose at most three atoms, within 5.5 Å of the defect. On that structure, r²SCAN, the screened hybrid HSE06 and the GGA PBEsol give each one's binding energy as the difference of two total energies (ΔSCF), without and with a whole core hole. Its electron leaves the cell, the valence electrons relax, and the atoms and the other core electrons are held. The hole has no spin, and there is no spin–orbit coupling. Such an energy holds a constant of the PAW file, so only its shift is given, from a reference in the same supercell. Our own code aligns each cell with the perfect one by its far atoms' core levels, and takes out the potential of a charged defect's images, as Kumagai and Oba's point charges (Phys. Rev. B 89, 195205) in the crystal's calculated static permittivity. Bader charges are from critic2, with the smooth valence density summed in the whole density's basins, so they can differ from all-electron ones. The warm-ups start from neutral atoms' density, which in a charged cell draws a harmless warning from VASP's mixer (BRMIX).", "definitions": "A positive shift is to a higher binding energy. It's that between two peaks of one sample, with one Fermi level, in the limit of few defects. A defect that moves the Fermi level also moves all the peaks together, which isn't counted. A charged defect's own potential is counted, with no screening by free carriers or by a nearby defect of the other sign. The initial-state part is from the Kohn–Sham core level in the ground state, and the screening part is the rest, which is negative where the electrons screen the hole better than at the reference. The final state is the one that an SCF with a closed shell reached, and there are no satellites, widths or intensities. Few atoms lie beside a dilute defect, so a shift doesn't show that its peak could be seen. A small v is a vacancy.", "lab_check": "This method missed its lab check, whose mark was a mean miss of 25%. On 36 shifts of a host's atom with one or two known bonds changed, r²SCAN's mean miss was 0.63 eV, or 56% of the measured shifts' mean size (59% in HSE06 and 52% in PBEsol). Of the 34 that were measured at 0.3 eV or more, it gave 33 the right sign and 1 almost no shift, but it gave the smaller shift of Si–H in silicon the wrong sign. All are lines of O, C, Si, Ge or As, so no metal's line was checked, and none was measured at a lone defect in a bulk crystal. They are of the same bond at a surface, at an interface or in a film, where its strain, screening and charge differ. Our shift was too large in 13 of the 14 where our defect was charged (mostly O–H), and too small in 15 of the 22 where it was neutral. On 6 shifts between two forms of a guest, mostly in heavily doped or implanted samples, r²SCAN's mean miss was 2.55 eV (89%), with every sign right. Most of that miss is from two shifts in SiO₂ between forms of opposite charge, which it made about 2.5 times too large.", "known_error": "In our tests in r²SCAN, a cell about twice as large moved 35 shifts at 16 charged defects by a mean 0.02 eV (1.5% of their mean size) and at most 0.08, and 12 shifts at 6 neutral ones by a mean 0.04 eV (6%) and at most 0.15, at a deep defect in silicon. A cutoff of 600 eV with harder PAW files for the light elements moved 20 shifts by a mean 0.01 eV (0.7%). Like atoms' core levels in the perfect cells differ by up to 0.04 eV, and mostly by under 0.01, so a shift of under 0.1 eV means little. Searching 61 defects again, with three times the random moves, found a lower state at 7 of their 183 stable charges (4%).", "notes": ["For Be 1s, r²SCAN's initial-state shifts are rough, and so are its screening parts. The whole shifts aren't affected."], "lines": [{"line": "Ca 2p", "atom": "Ca1", "which": "the defect's own Ca", "neighbours_in_r²SCAN": "4 N at 2.22 to 2.29 Å", "Bader_charge_in_r²SCAN_e": 1.44, "against": "the line of Ca_Ga(-1) in the same crystal", "shift_eV": {"r²SCAN": 1.11, "HSE06": 1.12, "PBEsol": 1.07}, "agreement_between_methods": "The three methods agree on the sign. They span 0.05 eV, or 5% of their mean size.", "parts_in_r²SCAN_eV": {"initial_state": 1.09, "screening": 0.02}, "alignment_and_images_included_in_r²SCAN_eV": 0.69, "reference_sites_in_r²SCAN": [{"neighbours": "4 N at 2.22 to 2.24 Å", "Bader_charge_e": 1.43}]}, {"line": "Be 1s", "atom": "Be2", "which": "the defect's own Be", "neighbours_in_r²SCAN": "3 N at 1.59 to 1.67 Å and 5 Ga at 2.21 to 2.53 Å", "Bader_charge_in_r²SCAN_e": 1.67, "against": "the line of Be_Ga(-1) in the same crystal", "shift_eV": {"r²SCAN": 1.87, "HSE06": 1.95, "PBEsol": 1.81}, "agreement_between_methods": "The three methods agree on the sign. They span 0.14 eV, or 7% of their mean size.", "alignment_and_images_included_in_r²SCAN_eV": 0.76, "reference_sites_in_r²SCAN": [{"neighbours": "4 N at 1.82 to 1.83 Å", "Bader_charge_e": 1.71}]}, {"line": "N 1s", "atom": "N3", "which": "the N whose bonds the defect changes most, or one of several such, which is on or near a site of its own, 1.6 Å from the nearest part of the defect", "neighbours_in_r²SCAN": "1 Be at 1.59 Å, 3 Ga at 1.98 Å and 1 Ca at 2.29 Å", "Bader_charge_in_r²SCAN_e": -1.89, "against": "the line of N in the perfect crystal", "shift_eV": {"r²SCAN": 0.46, "HSE06": 0.5, "PBEsol": 0.43}, "agreement_between_methods": "The three methods agree on the sign. They span 0.07 eV, or 15% of their mean size.", "parts_in_r²SCAN_eV": {"initial_state": 0.27, "screening": 0.19}, "alignment_and_images_included_in_r²SCAN_eV": 0.38, "reference_sites_in_r²SCAN": [{"neighbours": "4 Ga at 1.95 Å", "Bader_charge_e": -1.61}]}], "structure_in_r²SCAN": {"shape": "One Ca lies on a 4-fold site of Ga, with 4 N at 2.22 to 2.29 Å. One Be lies between the sites, with 3 N at 1.59 to 1.67 Å and 5 Ga at 2.21 to 2.53 Å. Those two atoms are 3.87 Å apart.", "largest_force_eV_per_Å": 0.02, "triplet_above_the_closed_shell_at_this_structure_and_k_point_eV": 3.07, "nearest_and_most_shifted_atoms": {"columns": "atom, x, y and z (Å from the defect's middle), Bader charge (e), and initial-state shift (eV; Be 1s, Ca 2p, Ga 2p and N 1s) from its own site in the perfect crystal, or for one of the defect's own atoms from its reference", "rows": ["Ca1 -1.636 0.946 0.414 +1.44 +1.09", "N3 0.268 -0.155 -0.241 -1.89 +0.27", "N4 1.551 -2.593 -0.136 -1.84 +1.05", "N5 3.022 -0.051 -0.136 -1.84 +1.06", "Ga6 3.294 -1.906 0.679 +1.56 +1.13", "N7 -1.707 3.076 -0.192 -1.67 -0.78", "N8 -3.514 -0.062 -0.191 -1.67 -0.77", "N9 -1.702 0.975 2.659 -1.67 -0.65", "Ga10 1.523 1.114 0.617 +1.58 +0.97", "Ga11 -0.207 -1.878 0.613 +1.58 +0.97", "Ga12 3.119 0.083 -2.179 +1.59 +0.77", "Ga13 1.482 -2.749 -2.176 +1.59 +0.77", "Ga14 -0.085 0.048 -2.180 +1.60 +0.63", "N15 3.075 -1.781 -2.715 -1.61 +0.55", "N16 -0.111 -1.806 -2.742 -1.61 +0.47"]}, "references": {"Ca_Ga(-1)": "One Ca lies on a 4-fold site of Ga, with 4 N at 2.22 to 2.24 Å."}, "primitive_cell_Å": ["3.1839 0.0000 0.0000", "-1.5920 2.7574 0.0000", "0.0000 0.0000 5.1846"], "supercell_matrix": [[3, -1, 1], [-2, -3, 2], [1, -2, -2]], "nearest_image_Å": 12.6}, "run_times": ["r²SCAN relaxation in VASP, with core levels and a triplet's single point, 3 runs (156 to 157 atoms): 1,057 to 1,122 s each on 16 vCPUs (AMD EPYC).", "r²SCAN relaxation of the perfect cell in VASP, with core levels (156 atoms): 701 s on 16 vCPUs (AMD EPYC).", "r²SCAN single point in VASP, and its Bader charges in critic2, 4 runs (156 to 157 atoms): 464 to 769 s each on 16 vCPUs (AMD EPYC).", "r²SCAN single points without a core hole and with each, in VASP, from a semilocal warm-up, 4 runs (156 to 157 atoms): 855 to 2,647 s each on 16 vCPUs (AMD EPYC, Intel Xeon).", "HSE06 single point without a core hole, in VASP, from a semilocal warm-up, 4 runs (156 to 157 atoms): 2,163 to 3,015 s each on 16 vCPUs (AMD EPYC, Intel Xeon).", "HSE06 single point with a core hole, in VASP, from a semilocal warm-up, 6 runs (156 to 157 atoms): 1,786 to 4,526 s each on 16 vCPUs (AMD EPYC, Intel Xeon).", "PBEsol single points without a core hole and with each, in VASP, from a semilocal warm-up, 4 runs (156 to 157 atoms): 424 to 1,482 s each on 16 vCPUs (AMD EPYC, Intel Xeon).", "PBEsol single point without a core hole, in VASP, from a semilocal warm-up (156 atoms): 181 s on 16 vCPUs (Intel Xeon)."]}